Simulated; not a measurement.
{"formula": "KCuScF6", "space_group": "C2", "property": "magnetic ground state among collinear orders", "method": {"name": "r²SCAN+U (U = 3 eV on Cu)", "program": "dft", "known_error": "It can choose the wrong order, or give one to a crystal that really has none, and on three antiferromagnets of divalent Cu in our tests, r²SCAN with a U made the strongest coupling 1.3 to 1.9 times the measured one. Its competing phases and elements may have used any of our builds. Put on one zero, their energies agreed within 0.13 meV per atom in nine of ten, but about one magnetic run in fifty ended in another state."}, "notes": ["The moments are spins alone, and a site's is that within a sphere whose radius is about 0.4 of its atom's shortest bond.", "A label such as F1 counts that element's sites, in the structure's order.", "In our tests on five chlorides and bromides, the gap in r²SCAN with a U was up to 1.5 eV too narrow. We have tested no fluoride, whose gap may be several eV too narrow."], "caution": "Some of these results are doubtful; see the notes after them.", "structure": {"cell": {"a": 5.568, "b": 9.152, "c": 5.655, "beta": 92.13}, "sites": [["K", "2a", 0, 0, 0], ["Cu", "2b", 0, 0.3238, 0.5], ["Sc", "2b", 0, 0.6621, 0.5], ["F", "4c", 0.1259, 0.4831, 0.6902], ["F", "4c", 0.17, 0.7965, 0.7189], ["F", "4c", 0.1859, 0.1781, 0.6763]], "relaxed_in": "r²SCAN+U (U = 3 eV on Cu)", "starting_structure": "a calculated one from the Alexandria database"}, "values": {"magnetic_order": "ferromagnetic", "kind_of_order_is_decided_in_this_method": false, "net_moment_μB_per_formula_unit": 1.0, "magnetisation_T": 0.081, "site_moments_μB": {"Cu": 0.81, "F1": 0.05, "F3": 0.04}}, "ground_state": {"method": "r²SCAN+U", "program": "dft", "energy_above_hull_meV_per_atom": 48}, "notes_on_the_results": {"notes": ["The lowest orders that were compared lie within 1 meV per magnetic atom of each other, so in this method the crystal would order only below about 10 K, if at all, unless other pairs of spins couple more strongly.", "The magnetic order is undecided, since the lowest states are too close to rank with confidence. One of them has opposed spins and no net moment, and the values are for another.", "This is the lowest state found from seven collinear starts. With the full k-points, and relaxed only where that promised a gain, the best other state, in which the share of Cu–Cu pairs that are opposed is none at 5.36 Å and all at 5.66 Å, lies within 0.1 meV per Cu of it.", "The electrons with a U may settle in several states, and this is the lowest that a search found in this cell."]}}